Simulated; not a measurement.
{"formula": "CsNaSe", "space_group": "P4/nmm", "property": "Bader charges", "method": {"name": "r²SCAN+rVV10, with Bader's analysis of the density", "program": "our DFT code", "known_error": "In our tests on over 100 crystals, our DFT code's and VASP's mean charges of an element differed by 0.01 e in the median, and by about 0.3 e at most, in perchlorates, where our DFT code's match a calculation with all the electrons."}, "notes": ["A Bader charge is not an oxidation state: in a salt it's usually smaller, and in an alloy it also counts how the atoms share the space.", "Our own script averages the atoms' charges, and gives any maximum of the density on a bond between two like atoms of a non-metal or metalloid to those atoms.", "The remaining notes are on the crystal's structure and ground state.", "The gap in r²SCAN+rVV10 is typically 20 to 30% too narrow, by our tests."], "caution": "The crystal's structure or ground state is in some doubt; see the notes after the results.", "structure": {"origin_choice": 2, "cell": {"a": 4.941, "c": 8.062}, "sites": [["Cs", "2c", 0.25, 0.25, 0.3505], ["Na", "2a", 0.75, 0.25, 0], ["Se", "2c", 0.25, 0.25, 0.8045]], "relaxed_in": "r²SCAN+rVV10", "starting_structure": "a measured one from the Crystallography Open Database"}, "values": {"mean_charges_e": {"Cs": 0.73, "Na": 0.82, "Se": -1.55}, "mean_basin_volumes_Å3": {"Cs": 40.2, "Na": 10.0, "Se": 47.9}}, "ground_state": {"method": "r²SCAN+rVV10", "program": "our DFT code", "energy_above_hull_meV_per_atom": 0, "magnetic_order": "none"}, "notes_on_the_results": {"notes": ["The remaining notes are on the crystal's structure and ground state.", "Learned potentials relaxed some other structures of this formula and put them higher, and DFT didn't calculate them, so one may still be lower."]}, "run_times": {"this_property": ["Our DFT code, r²SCAN+rVV10 single point with Bader charges (6 atoms, 192 k-points): 15 s on 4 vCPUs (AMD EPYC)."]}}